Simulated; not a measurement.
{"formula": "Nb2CrB2", "space_group": "P4/mbm", "property": "Bader charges", "method": {"name": "r²SCAN, with Bader's analysis of the density", "program": "our DFT code", "known_error": "In our tests on over 100 crystals, our DFT code's and VASP's mean charges of an element differed by 0.01 e in the median, and by about 0.3 e at most, in perchlorates, where our DFT code's match a calculation with all the electrons."}, "notes": ["A Bader charge is not an oxidation state: in a salt it's usually smaller, and in an alloy it also counts how the atoms share the space.", "Our own script averages the atoms' charges, and gives any maximum of the density on a bond between two like atoms of a non-metal or metalloid to those atoms.", "Electrons between the atoms, as in an electride, count as an atom's unless the density has a maximum there.", "The remaining notes are on the crystal's structure and ground state.", "r²SCAN puts the magnetic metals Cr, Fe and Co too low in energy beside many of their compounds, so one that has been made can seem unstable, most of all where that element is among its competing phases."], "caution": "The crystal's structure or ground state is in some doubt; see the notes after the results.", "structure": {"cell": {"a": 5.936, "c": 3.24}, "sites": [["Nb", "4g", 0.181, 0.681, 0], ["Cr", "2b", 0, 0, 0.5], ["B", "4h", 0.39, 0.89, 0.5]], "relaxed_in": "r²SCAN", "starting_structure": "a calculated one from the Materials Project"}, "values": {"mean_charges_e": {"Nb": 1.19, "Cr": 0.25, "B": -1.31}, "mean_basin_volumes_Å3": {"Nb": 12.4, "Cr": 11.5, "B": 10.4}}, "ground_state": {"method": "r²SCAN", "program": "our DFT code", "energy_above_hull_meV_per_atom": 23, "magnetic_order": "ferromagnetic", "kind_of_order_is_decided_in_this_method": false}, "notes_on_the_results": {"notes": ["The remaining notes are on the crystal's structure and ground state.", "The magnetic order is undecided, since the lowest states are too close to rank with confidence. DFT often gives a metal weak moments that the real one lacks, so this one's may not be real."]}, "run_times": {"this_property": ["Our DFT code, r²SCAN single point with Bader charges (10 atoms, 720 k-points, spin-polarised): 80 s on 4 vCPUs (Intel Xeon)."]}}